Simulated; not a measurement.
{"formula": "LuFe2O4", "space_group": "P2/m", "property": "the elastic constants, and the bulk, shear and Young's moduli, in HSE06+D3", "method": {"name": "small strains in HSE06, starting from the crystal as relaxed in HSE06+D3", "program": "dft", "run_in": "HSE06+D3", "in_general": "The crystal is relaxed in HSE06, with D3 dispersion if its ground state is in HSE06+D3 or has layers, chains or molecules, and strained slightly along each independent direction, in its magnetic order. Each cell's atoms are relaxed on a coarse k-mesh, and r²SCAN's change of stress on a fine one corrects for that, except in magnetic, correlated or nearly gapless insulators. The moduli are Hill's means at 0 K. The DFT code relaxes the crystal and each strained cell's atoms, and gives the stresses. Our own scripts combine them and fit the constants.", "caveats": ["Those differ slightly, which adds to the error of any difference between the runs, and can by itself fail a check."]}, "caution": "Some of these results are doubtful; see the notes after them.", "structure": {"cell": {"a": 5.93, "b": 3.389, "c": 8.695, "beta": 104.08}, "sites": [["Lu", "1a", 0, 0, 0], ["Lu", "1e", 0.5, 0.5, 0], ["Fe", "2m", 0.2099, 0, 0.644], ["Fe", "2n", 0.2876, 0.5, 0.3587], ["O", "2m", 0.1345, 0, 0.3767], ["O", "2m", 0.2881, 0, 0.8809], ["O", "2n", 0.2114, 0.5, 0.1284], ["O", "2n", 0.385, 0.5, 0.6092]], "relaxed_in": "HSE06+D3", "starting_structure": "a calculated one from the Materials Project"}, "values": {"bulk_modulus_in_HSE06+D3_in_GPa": null, "shear_modulus_in_HSE06+D3_in_GPa": null, "Young's_modulus_in_HSE06+D3_in_GPa": null}, "notes_on_the_results": {"notes": ["There are no reliable elastic constants in HSE06+D3. A strained cell lies 0.3 meV per atom higher than it would if its stress were linear in the strain, so the stresses give no reliable elastic constants. That can happen where a strain lets an open shell's orbitals or spins settle into another state, or where the crystal is near an instability.", "A linear fit to the stresses all the same gives, in GPa, C₁₁ = 371, C₁₂ = 237, C₁₃ = 313, C₂₂ = 364, C₂₃ = 304, C₃₃ = 531, C₄₄ = 55.9, C₅₅ = 73.7, C₆₆ = 53.5, C₁₅ = −10.4, C₂₅ = −14.7, C₃₅ = −17.4, C₄₆ = −9.3 (atoms relaxed under strains of about 1%, x along a and y in the plane of a and b). Hill's mean of those gives a bulk modulus of 315 GPa and a shear modulus of 62.4 GPa. These numbers may be far off, and don't count as results."], "on_the_method": {"caveats": ["D3's coefficients change steeply with this crystal's size, which may have given it a false cell, energy, modulus or magnetic order."]}}, "run_times": {"this_calculation": ["r²SCAN+rVV10 single point, 3 runs (spin-polarised): from 7 s (14 atoms, 98 k-points) to 34 s (14 atoms, 540 k-points) on 16 vCPUs (AMD EPYC), summing to 52 s.", "r²SCAN+rVV10 single point (7 atoms, 196 k-points, spin-polarised): 8 s on 4 vCPUs (AMD EPYC).", "HSE06+D3 single point (14 atoms, 98 k-points, spin-polarised): 3.1 min on 16 vCPUs (Intel Xeon).", "PBEsol+U single point, 2 runs (14 atoms, 18 k-points, spin-polarised): 5 to 6 s each on 4 vCPUs (AMD EPYC).", "PBEsol+U search for the lowest filling of the orbitals (14 atoms, 18 k-points, spin-polarised, light settings): 64 s on 4 vCPUs (AMD EPYC).", "HSE06+D3 single point (14 atoms, 98 k-points, spin-polarised): 5.4 min on 16 vCPUs (AMD EPYC).", "HSE06+D3 relaxation (14 atoms, 98 k-points, spin-polarised, 14 steps): 48 min on 16 vCPUs (AMD EPYC).", "HSE06+D3 relaxation in a fixed cell for the elastic constants, 9 runs (14 atoms, 48 k-points, spin-polarised): from 11 min (6 steps) to 80 min (24 steps) on 16 vCPUs, summing to 5.4 h.", "Together these used 102 vCPU-hours."]}}